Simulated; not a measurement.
{"fragment": "Ta(C2H5)Br4", "formula": "TaC2H5Br4", "face": "Al₃Ta(110)", "about": "Part of a network of reactions for the thermal atomic layer deposition of Al3Ta on itself. The slab was cut from the crystal at rev-vdW-DF2's lattice (a = 3.846, c = 8.550 Å), and is 8.1 Å thick, with its lowest 57% of atoms held and Al outermost. In rev-vdW-DF2 it had the lowest surface energy of 23 endings of 9 low-index faces that aren't polar, each in its smallest cell, at chemical potentials midway between those of the film's equilibria with its two neighbouring solids. In rev-vdW-DF2's tests of this slab with Cl, CO and an adatom, a finer k-mesh than the energies' moved an energy of adsorption by up to 0.01 eV (0.7%), a wider cell (where the site was the same) by 0.01 eV (0.6%), and more held layers by 0.04 eV (2.3%), where the percentages are of those energies' mean size.", "method": "Plane-wave PAW DFT. rev-vdW-DF2 made the structures and vibrations, from starts that learned potentials proposed, and r²SCAN+rVV10, optB88-vdW and RPBE are single points on those structures. optB88-vdW is close kin to rev-vdW-DF2, so their agreement shows little, and RPBE has no dispersion, so it binds large fragments too weakly. A star marks what is adsorbed. Each fragment is alone in its cell on a clean face, where a film that grows is crowded and rough. Energies are electronic, with no zero-point energy unless they say so. The slab is Al66Ta18, with its lowest 48 atoms held, in a cell of 1.40 nm² by 27.5 Å, with a dipole correction. Its k-mesh is 2×2 shifted for structures and 3×3 for energies, which are extrapolated from a Gaussian smearing of 0.2 eV. Each energy had a search for lower electronic states. rev-vdW-DF2's also tested for a magnet, and the other methods have spin only where it found one. Free molecules and solids were relaxed in rev-vdW-DF2 too, in cells and meshes of their own, and each method has one cutoff for them and the slab. Atoms count as bonded within 1.22 times the sum of their covalent radii plus 0.1 Å, and hollows of different stacking aren't told apart. Wavenumbers are with the slab held still, so by the reduced mass the stretch of a bond to one of its atoms is too low, by up to about half where that atom is much the lighter.", "search": "The learned potential PET-MAD relaxed 112 starts, which were made by docking it at random sites. It then tried 96 changes to the lowest. Another learned potential relaxed 144 more starts. DFT relaxed 5 of the proposed structures.", "known_errors": ["Against 9 binding energies of H, O and small molecules on Ru, Rh and Ir, derived from measurements, the mean absolute error was 0.33 eV (29% of the mean size) in rev-vdW-DF2, 0.49 (43%) in r²SCAN+rVV10, 0.33 (29%) in optB88-vdW and 0.29 (25%) in RPBE. In rev-vdW-DF2, all of them were too strong. RPBE's error is mostly that of NH₃ and two alkanes, which it binds too weakly or not at all. In rev-vdW-DF2, 7 differences between them of over 0.2 eV (0.61 on average) were 25% off, and 100% had the right sign. So rev-vdW-DF2 missed our pass mark (0.2 eV and 25%, with differences under 50% off and 85% right in sign). Trends between faces are barely tested. No measured case had a halogen, a precursor or a large ligand, or was on Mo or a compound.", "In all 26 whole reactions that were checked against tabulated enthalpies (of metal halides, carbonyls and RuO₄), all four methods put the way from the gaseous precursor to the film too far uphill, by a mean 1.6 to 1.9 eV a molecule (47% to 57% of the mean size). Their spread doesn't show this error, and how it's shared among the steps is unknown.", "A random 75 early fragments were searched again, about three times as hard and from another seed. In rev-vdW-DF2 that found a state over 0.1 eV lower (3% of a mean formation energy) in 6 of them, by at most 0.8 eV. The larger ones among them had had about 50 to 65 starts on PET-MAD, where later ones have 112."], "first_starts_that_became_something_else_on_PET-MAD": {"Ta(C2H5)Br3* + Br*": 36, "Ta(C2H5)Br* + 3 Br*": 4, "Ta(C2H5)Br2* + 2 Br*": 3, "TaBr4* + C2H5*": 1}, "formation_energy_eV": {"reaction": "Ta(solid) + 4 HBr(g) + 2 CH4(g) → Ta(C2H5)Br4* + 3.5 H2(g)", "rev-vdW-DF2": -3.71, "r²SCAN+rVV10": -4.05, "optB88-vdW": -4.05, "RPBE": -1.8, "range": "2.25 eV, 66% of their mean size (0.34 eV without RPBE)", "signs": "agree"}, "in_rev-vdW-DF2": {"bonded": "Ta to 4 Al and 1 Ta; Br to 1 Al (×4)", "bonds_to_the_slab_Å": {"Ta1–Ta(s)": [3.06], "Ta1–Al(s)": [3.14, 3.15, 3.15, 3.16], "Br2–Al(s)": [2.48], "Br3–Al(s)": [2.48], "Br4–Al(s)": [2.5], "Br5–Al(s)": [2.5]}, "own_bonds_Å": {"Ta1–Br2": 2.68, "Ta1–Br3": 2.69, "Ta1–Br4": 2.66, "Ta1–Br5": 2.67, "Ta1–C6": 2.33, "C6–C9": 1.53}, "bader_charge_e": -1.66, "bader_charges_e": {"Ta1": 1.43, "Br2": -0.68, "Br3": -0.68, "Br4": -0.67, "Br5": -0.67, "C6": -0.32, "C9": 0.03}, "work_function_eV": {"clean": 4.01, "with_it": 4.44}, "d_band_centre_of_the_bonded_atoms_when_clean_eV": 0.47, "moment_of_the_cell_μB": 0.78, "largest_move_of_a_slab_atom_Å": 0.1, "poses_and_their_eV_above_it_on_the_structures_mesh": [["Ta to 4 Al and 1 Ta; Br to 1 Al (×4)", 0.0], ["Ta to 4 Al and 1 Ta; Br to 1 Al (×3); C to 1 Al; H to 1 Al", 0.03], ["Ta to 3 Al and 1 Ta; Br to 1 Al (×2); Br to 2 Al (×2)", 0.15]], "structure_Å": "Ta1 0.00 0.00 1.90; Br2 -1.70 -1.96 2.55; Br3 -1.93 1.78 2.47; Br4 1.88 -1.78 2.49; Br5 1.81 1.86 2.53; C6 -0.14 0.15 4.23; H7 -1.18 -0.11 4.46; H8 -0.04 1.22 4.44; C9 0.78 -0.62 5.17; H10 0.67 -1.71 5.08; H11 1.85 -0.38 5.00; H12 0.56 -0.36 6.22; Ta(s) -0.01 0.00 -1.16; Al(s) 1.38 -2.15 0.07; Al(s) -1.40 2.16 0.07; Al(s) -1.41 -2.16 0.09; Al(s) 1.38 2.16 0.08"}, "run_times": ["a search for a fragment's poses with the learned potential PET-MAD (96 atoms): 1,736 s on 16 vCPUs (Intel Xeon).", "relaxations with a learned potential, and not DFT (96 atoms): 24 s on one shared H100.", "rev-vdW-DF2 relaxation of a slab, 6 runs (84 to 96 atoms): 35 to 850 s each on 16 vCPUs (AMD EPYC, Intel Xeon).", "rev-vdW-DF2 single point on a slab, with a search for lower electronic states, 4 runs (84 to 96 atoms): 17 to 738 s each on 16 vCPUs (AMD EPYC, Intel Xeon).", "r²SCAN+rVV10 single point on a slab, with a search for lower electronic states, 2 runs (84 to 96 atoms): 101 to 345 s each on 16 vCPUs (AMD EPYC, Intel Xeon).", "optB88-vdW single point on a slab, with a search for lower electronic states, 2 runs (84 to 96 atoms): 38 to 238 s each on 16 vCPUs (AMD EPYC).", "RPBE single point on a slab, with a search for lower electronic states, 2 runs (84 to 96 atoms): 43 to 182 s each on 16 vCPUs (AMD EPYC).", "rev-vdW-DF2 force constants of an adsorbate by finite differences in the DFT code, 2 runs (96 atoms): 1,513 to 2,091 s each on 16 vCPUs (Intel Xeon)."]}